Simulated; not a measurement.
{"formula": "K5WO6", "space_group": "C2/m", "property": "band gap", "method": {"name": "HSE06, without phonons or spin–orbit coupling", "program": "dft", "known_error": "We have no test on such magnets, and in our tests on 44 magnetic insulators of 3d metals HSE06 missed the measured gap by 0.7 eV on average."}, "notes": ["HSE06's band edges were sought on its k-mesh, at points where the ground state's bands lie at or near their edges, and where its own levels pointed to a narrower gap. So a place that symmetry doesn't fix is usually taken from those bands, and is only rough.", "HSE06 with spin–orbit coupling isn't set up here for magnets.", "Spin–orbit coupling, which is left out, may change this gap.", "Coordinates of k are in the reciprocal axes of the conventional cell.", "The remaining notes are on the crystal's structure and ground state.", "Without a U, r²SCAN can turn an insulating oxide or halide with moments into a metal.", "r²SCAN can give a metal moments that are too large, or that the real one lacks, and can choose the wrong order."], "caution": "The crystal's structure or ground state is in some doubt; see the notes after the results.", "structure": {"cell": {"a": 6.393, "b": 10.952, "c": 6.218, "beta": 110.75}, "sites": [["K", "2a", 0, 0, 0], ["K", "4g", 0, 0.3292, 0], ["K", "4h", 0, 0.167, 0.5], ["W", "2d", 0, 0.5, 0.5], ["O", "4i", 0.3176, 0, 0.691], ["O", "8j", 0.189, 0.3751, 0.6946]], "relaxed_in": "r²SCAN", "starting_structure": "a calculated one from the Alexandria database"}, "values": {"band_gap_eV": 0.74, "gap_type": "direct", "valence_top_at": "near k = (0.01, 0.28, −0.01)", "conduction_bottom_at": "near k = (0.01, 0.28, −0.01)", "least_direct_gap_eV": 0.74, "band_gap_with_spin_orbit_eV": null, "sizes_of_the_largest_moments_within_atomic_spheres_μB": {"O": 0.26}}, "ground_state": {"method": "r²SCAN", "program": "dft", "energy_above_hull_meV_per_atom": 92, "band_gap_eV": 0.0, "band_gap_with_spin_orbit_eV": 0.0, "magnetic_order": "ferromagnetic", "kind_of_order_is_decided_in_this_method": false}, "notes_on_the_results": {"notes": ["Both edges belong to the minority spin.", "The valence bands are as high at the zone-boundary point k = (0, 1, 0.5), to within 0.01 eV.", "The conduction bands are as low at Γ, to within 0.01 eV.", "The structure was relaxed as a metal's, since r²SCAN leaves it no gap.", "The remaining notes are on the crystal's structure and ground state.", "The magnetic order is undecided, since the lowest states are too close to rank with confidence.", "The ground state's Fermi level lies about 0.2 eV below a gap of about 3.7 eV, with 1 hole between them for every 12 atoms."]}, "run_times": {"this_property": ["HSE06 single point with band energies, 2 runs (12 atoms, 80 k-points, spin-polarised): 54 s (bands at 16 k-points) and 68 s (bands at 10 k-points) on 16 vCPUs (Intel Xeon).", "PBEsol+U single point (12 atoms, 18 k-points, spin-polarised): 12 s on 4 vCPUs (Intel Xeon).", "HSE06 single point (12 atoms, 80 k-points, spin-polarised): 21 s on 16 vCPUs (AMD EPYC).", "Together these used 39 vCPU-minutes."]}}